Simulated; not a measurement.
{"formula": "CeAl2Ge2", "space_group": "P-3m1", "property": "altermagnetism and spin splitting", "method": {"name": "r²SCAN", "program": "dft", "known_error": "Its classing of a given order agreed with a second analysis for all 137 antiferromagnets in our tests, so it is as sure as the calculated order and structure."}, "notes": ["These values belong to the calculated collinear order, which may well not be the real one, and another order would have others.", "The remaining notes are on the crystal's structure and ground state.", "r²SCAN leaves the 4f electron of trivalent Ce at the Fermi level, which can make an insulator a metal. A partly filled 4f shell has several states in r²SCAN, and a calculation can end in one that is up to 0.1 eV per atom above the lowest.", "r²SCAN can give a metal moments that are too large, or that the real one lacks, and can choose the wrong order."], "caution": "The crystal's structure or ground state is in some doubt; see the notes after the results.", "values": {"is_altermagnet": false, "largest_spin_moment_within_a_sphere_μB": 1.01}, "structure": {"cell": {"a": 4.268, "c": 6.977}, "sites": [["Ce", "1a", 0, 0, 0], ["Al", "2d", "1/3", "2/3", 0.3632], ["Ge", "2d", "1/3", "2/3", 0.7312]], "relaxed_in": "r²SCAN", "starting_structure": "a calculated one from the Materials Project"}, "ground_state": {"method": "r²SCAN", "program": "dft", "energy_above_hull_meV_per_atom": 0, "magnetic_order": "antiferromagnetic", "kind_of_order_is_decided_in_this_method": false}, "notes_on_the_results": {"notes": ["In the calculated order, spins are opposed in 2/3 of the Ce–Ce pairs at 4.27 Å. The real crystal's pattern can be another.", "It isn't an altermagnet, since a translation takes one spin's atoms to the other's, which makes the two spins' bands the same at every k-point. None of the orders that were searched is one.", "The remaining notes are on the crystal's structure and ground state.", "The magnetic order is undecided, since the states that were compared may fill their orbitals differently.", "In its magnetic order, a distortion strains the crystal by up to 0.4%, which is averaged out in the structure that is given."]}}